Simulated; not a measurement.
{"material": "amorphous Ti₀.₇B₀.₃O₁.₅₉N₀.₁₈ on GaN", "family": "amorphous insulators on GaN and silicon carbide", "design": {"channel": "GaN", "host": "Ti", "guest": "B", "share": 0.3, "nitrogen": 0.1}, "what": "one periodic stack of amorphous Ti₀.₇B₀.₃O₁.₅₉N₀.₁₈ and GaN(0001), with two interfaces", "formula": "Ga120Ti30B13H18N129O75", "method": "Quenched from the melt with the learned potential PET-MAD, and partly relaxed in r²SCAN with the channel's inner planes held. The barriers use this stack's line-up, HSE06 edges for the channel, and dielectric-dependent PBE0 edges for the vibrating glass. The channel is two mirrored halves, whose backs are capped with hydrogen and face each other across a gap.", "check_against_measurements": {"summary": "Barriers for holes were compared with 18 photoemission values from three groups, mostly of simple oxides on GaN. A change of insulator within one group's values was 0.63 eV off, against 1.03 eV for predicting no change, but among the metal oxides alone it was hardly better than predicting no change. Barriers for electrons failed the same check (1.6 eV off, no better than no change), and oxynitrides, the interface's own dipole and the other properties are unchecked.", "properties": {"barrier for holes": {"bar": "missed, with an error in a change of 0.63 eV, where 0.5 was allowed and predicting no change gives 1.03", "least_change_taken_as_resolved": "0.65 eV"}}, "failed": {"barrier for electrons": "an error in a change of 1.63 eV, against a bar of 0.50 and 1.60 for predicting no change"}}, "known_limit": "Against 12 measured cases on GaN and SiC, ten of this method's conduction edges were within about 0.8 eV, as often high as low. MgO's was about 3 eV too low, and that of an oxide of Al and Ti 1.5 eV too high. So a change in the barrier for electrons between insulators was no better than predicting none.", "caveats": ["By our own rule, a cell is partly crystallised if its cations' strongest Bragg peak is over half a perfect crystal's. Glassy ones have 0.15 to 0.4 of it, and some lie between.", "The hybrid's gaps of these glasses can miss those of real films by about 2 eV either way. Silica's is 9.9 eV against a measured 8.9 (Afanas'ev and Stesmans, 2000), and MgO's barriers on GaN are 2.3 eV for holes and 0.1 for electrons, against a measured 1.2 and 2.8 (Supardan and colleagues, 2019)."], "against_photoemission": "This very pair wasn't compared. In the check's TiO₂ on GaN, the insulator's conduction edge over the channel's valence edge is 0.53 eV above one group's measured value, and the barrier for holes is 0.34 eV above one group's measured value. Nitrogen moves the valence edge, and this design may miss by another amount.", "quench_ps": 14.1, "partly_crystallised": false, "strongest_bragg_peak_of_the_cations": 0.212, "barriers_ev": {"electrons": 0.796, "holes": 0.692}, "r2scan_gap_at_one_k_point_ev": 2.023, "largest_force_left_ev_angstrom": 0.153, "structure_from_learned_potential": {"lattice_angstrom": [[9.567, 5.524, 0.0], [-9.567, 5.524, 0.0], [0.0, 0.0, 47.228]], "sites_fractional": [["Ga", 0.001, 0.5038, 0.5942], ["Ga", 0.1618, 0.8358, 0.5937], ["Ga", 0.9958, 0.9989, 0.5934], ["Ga", 0.1672, 0.3341, 0.594], ["Ga", 0.3322, 0.6666, 0.59], ["Ga", 0.3282, 0.1646, 0.596], ["Ga", 0.4974, 0.4961, 0.5923], ["Ga", 0.6627, 0.8302, 0.5909], ["Ga", 0.4869, 0.9877, 0.596], ["Ga", 0.6609, 0.3357, 0.5946], ["Ga", 0.8324, 0.6657, 0.5938], ["Ga", 0.8255, 0.1631, 0.5955], ["N", 0.1645, 0.6693, 0.5794], ["N", 0.3302, 0.0008, 0.5808], ["N", 0.1635, 0.1668, 0.5809], ["N", 0.3319, 0.4987, 0.5794], ["N", 0.4982, 0.8337, 0.5789], ["N", 0.4927, 0.3271, 0.5796], ["N", 0.6651, 0.6627, 0.58], ["N", 0.8298, 0.0023, 0.5797], ["N", 0.6572, 0.1622, 0.5835], ["N", 0.8321, 0.497, 0.5805], ["N", 0.9953, 0.8337, 0.5795], ["N", 0.9959, 0.3315, 0.5827], ["Ga", 0.1657, 0.6673, 0.5386], ["Ga", 0.3333, 0.0006, 0.5396], ["Ga", 0.167, 0.1666, 0.5395], ["Ga", 0.3333, 0.4994, 0.5384], ["Ga", 0.5001, 0.8345, 0.5382], ["Ga", 0.4988, 0.3316, 0.539], ["Ga", 0.667, 0.6658, 0.5387], ["Ga", 0.8337, 0.0011, 0.5389], ["Ga", 0.6649, 0.1657, 0.5404], ["Ga", 0.8332, 0.4995, 0.5393], ["Ga", 0.9995, 0.8334, 0.5388], ["Ga", 0.9993, 0.3329, 0.5399], ["N", 0.0, 0.5, 0.5255], ["N", 0.1667, 0.8333, 0.5255], ["N", 0.0, 0.0, 0.5255], ["N", 0.1667, 0.3333, 0.5255], ["N", 0.3333, 0.6667, 0.5255], ["N", 0.3333, 0.1667, 0.5255], ["N", 0.5, 0.5, 0.5255], ["N", 0.6667, 0.8333, 0.5255], ["N", 0.5, 0.0, 0.5255], ["N", 0.6667, 0.3333, 0.5255], ["N", 0.8333, 0.6667, 0.5255], ["N", 0.8333, 0.1667, 0.5255], ["Ga", 0.0, 0.5, 0.4841], ["Ga", 0.1667, 0.8333, 0.4841], ["Ga", 0.0, 0.0, 0.4841], ["Ga", 0.1667, 0.3333, 0.4841], ["Ga", 0.3333, 0.6667, 0.4841], ["Ga", 0.3333, 0.1667, 0.4841], ["Ga", 0.5, 0.5, 0.4841], ["Ga", 0.6667, 0.8333, 0.4841], ["Ga", 0.5, 0.0, 0.4841], ["Ga", 0.6667, 0.3333, 0.4841], ["Ga", 0.8333, 0.6667, 0.4841], ["Ga", 0.8333, 0.1667, 0.4841], ["N", 0.1667, 0.6667, 0.4705], ["N", 0.3333, 1.0, 0.4705], ["N", 0.1667, 0.1667, 0.4705], ["N", 0.3333, 0.5, 0.4705], ["N", 0.5, 0.8333, 0.4705], ["N", 0.5, 0.3333, 0.4705], ["N", 0.6667, 0.6667, 0.4705], ["N", 0.8333, 1.0, 0.4705], ["N", 0.6667, 0.1667, 0.4705], ["N", 0.8333, 0.5, 0.4705], ["N", 0.0, 0.8333, 0.4705], ["N", 1.0, 0.3333, 0.4705], ["Ga", 0.1667, 0.6667, 0.4291], ["Ga", 0.3333, 1.0, 0.4291], ["Ga", 0.1667, 0.1667, 0.4291], ["Ga", 0.3333, 0.5, 0.4291], ["Ga", 0.5, 0.8333, 0.4291], ["Ga", 0.5, 0.3333, 0.4291], ["Ga", 0.6667, 0.6667, 0.4291], ["Ga", 0.8333, 1.0, 0.4291], ["Ga", 0.6667, 0.1667, 0.4291], ["Ga", 0.8333, 0.5, 0.4291], ["Ga", 0.0, 0.8333, 0.4291], ["Ga", 1.0, 0.3333, 0.4291], ["N", 0.0, 0.5, 0.4156], ["N", 0.1667, 0.8333, 0.4156], ["N", 0.0, 0.0, 0.4156], ["N", 0.1667, 0.3333, 0.4156], ["N", 0.3333, 0.6667, 0.4156], ["N", 0.3333, 0.1667, 0.4156], ["N", 0.5, 0.5, 0.4156], ["N", 0.6667, 0.8333, 0.4156], ["N", 0.5, 0.0, 0.4156], ["N", 0.6667, 0.3333, 0.4156], ["N", 0.8333, 0.6667, 0.4156], ["N", 0.8333, 0.1667, 0.4156], ["Ga", 0.0, 0.5, 0.3741], ["Ga", 0.1667, 0.8333, 0.3741], ["Ga", 0.0, 0.0, 0.3741], ["Ga", 0.1667, 0.3333, 0.3741], ["Ga", 0.3333, 0.6667, 0.3741], ["Ga", 0.3333, 0.1667, 0.3741], ["Ga", 0.5, 0.5, 0.3741], ["Ga", 0.6667, 0.8333, 0.3741], ["Ga", 0.5, 0.0, 0.3741], ["Ga", 0.6667, 0.3333, 0.3741], ["Ga", 0.8333, 0.6667, 0.3741], ["Ga", 0.8333, 0.1667, 0.3741], ["N", 0.1667, 0.6667, 0.3606], ["N", 0.3333, 1.0, 0.3606], ["N", 0.1667, 0.1667, 0.3606], ["N", 0.3333, 0.5, 0.3606], ["N", 0.5, 0.8333, 0.3606], ["N", 0.5, 0.3333, 0.3606], ["N", 0.6667, 0.6667, 0.3606], ["N", 0.8333, 1.0, 0.3606], ["N", 0.6667, 0.1667, 0.3606], ["N", 0.8333, 0.5, 0.3606], ["N", 0.0, 0.8333, 0.3606], ["N", 1.0, 0.3333, 0.3606], ["H", 0.3333, 1.0, 0.339], ["H", 0.1667, 0.1667, 0.339], ["H", 0.3333, 0.5, 0.339], ["H", 0.5, 0.8333, 0.339], ["H", 0.6667, 0.6667, 0.339], ["H", 0.6667, 0.1667, 0.339], ["H", 0.8333, 0.5, 0.339], ["H", 0.0, 0.8333, 0.339], ["H", 1.0, 0.3333, 0.339], ["Ga", 0.0008, 0.4986, 0.0005], ["Ga", 0.1667, 0.8335, 0.9982], ["Ga", 0.0032, 0.0038, 0.0003], ["Ga", 0.1751, 0.3359, 0.0002], ["Ga", 0.3324, 0.666, 0.0023], ["Ga", 0.3351, 0.1642, 0.0002], ["Ga", 0.4975, 0.4984, 0.0015], ["Ga", 0.6655, 0.8306, 0.0013], ["Ga", 0.5021, 0.0028, 0.0014], ["Ga", 0.6653, 0.334, 0.0003], ["Ga", 0.833, 0.6703, 0.9981], ["Ga", 0.8344, 0.1681, 0.9997], ["N", 0.1651, 0.667, 0.0139], ["N", 0.3334, 0.9965, 0.014], ["N", 0.171, 0.1678, 0.014], ["N", 0.3342, 0.5033, 0.0153], ["N", 0.5005, 0.8346, 0.0138], ["N", 0.4995, 0.3314, 0.014], ["N", 0.6663, 0.6651, 0.0139], ["N", 0.8323, 0.0001, 0.013], ["N", 0.6686, 0.1685, 0.014], ["N", 0.8338, 0.5026, 0.012], ["N", 0.0008, 0.8348, 0.0126], ["N", 0.0036, 0.3319, 0.0131], ["Ga", 0.1664, 0.6672, 0.055], ["Ga", 0.3328, 0.9991, 0.055], ["Ga", 0.1676, 0.167, 0.055], ["Ga", 0.3332, 0.5002, 0.0558], ["Ga", 0.5001, 0.8336, 0.0553], ["Ga", 0.4997, 0.3326, 0.0551], ["Ga", 0.6669, 0.6662, 0.0551], ["Ga", 0.8335, 0.0004, 0.0548], ["Ga", 0.6672, 0.1671, 0.0552], ["Ga", 0.8334, 0.5008, 0.0543], ["Ga", 0.0004, 0.8334, 0.0543], ["Ga", 0.0009, 0.3332, 0.0547], ["N", 0.0, 0.5, 0.0685], ["N", 0.1667, 0.8333, 0.0685], ["N", 0.0, 0.0, 0.0685], ["N", 0.1667, 0.3333, 0.0685], ["N", 0.3333, 0.6667, 0.0685], ["N", 0.3333, 0.1667, 0.0685], ["N", 0.5, 0.5, 0.0685], ["N", 0.6667, 0.8333, 0.0685], ["N", 0.5, 0.0, 0.0685], ["N", 0.6667, 0.3333, 0.0685], ["N", 0.8333, 0.6667, 0.0685], ["N", 0.8333, 0.1667, 0.0685], ["Ga", 0.0, 0.5, 0.11], ["Ga", 0.1667, 0.8333, 0.11], ["Ga", 0.0, 0.0, 0.11], ["Ga", 0.1667, 0.3333, 0.11], ["Ga", 0.3333, 0.6667, 0.11], ["Ga", 0.3333, 0.1667, 0.11], ["Ga", 0.5, 0.5, 0.11], ["Ga", 0.6667, 0.8333, 0.11], ["Ga", 0.5, 0.0, 0.11], ["Ga", 0.6667, 0.3333, 0.11], ["Ga", 0.8333, 0.6667, 0.11], ["Ga", 0.8333, 0.1667, 0.11], ["N", 0.1667, 0.6667, 0.1235], ["N", 0.3333, 1.0, 0.1235], ["N", 0.1667, 0.1667, 0.1235], ["N", 0.3333, 0.5, 0.1235], ["N", 0.5, 0.8333, 0.1235], ["N", 0.5, 0.3333, 0.1235], ["N", 0.6667, 0.6667, 0.1235], ["N", 0.8333, 1.0, 0.1235], ["N", 0.6667, 0.1667, 0.1235], ["N", 0.8333, 0.5, 0.1235], ["N", 0.0, 0.8333, 0.1235], ["N", 1.0, 0.3333, 0.1235], ["Ga", 0.1667, 0.6667, 0.165], ["Ga", 0.3333, 1.0, 0.165], ["Ga", 0.1667, 0.1667, 0.165], ["Ga", 0.3333, 0.5, 0.165], ["Ga", 0.5, 0.8333, 0.165], ["Ga", 0.5, 0.3333, 0.165], ["Ga", 0.6667, 0.6667, 0.165], ["Ga", 0.8333, 1.0, 0.165], ["Ga", 0.6667, 0.1667, 0.165], ["Ga", 0.8333, 0.5, 0.165], ["Ga", 0.0, 0.8333, 0.165], ["Ga", 1.0, 0.3333, 0.165], ["N", 0.0, 0.5, 0.1785], ["N", 0.1667, 0.8333, 0.1785], ["N", 0.0, 0.0, 0.1785], ["N", 0.1667, 0.3333, 0.1785], ["N", 0.3333, 0.6667, 0.1785], ["N", 0.3333, 0.1667, 0.1785], ["N", 0.5, 0.5, 0.1785], ["N", 0.6667, 0.8333, 0.1785], ["N", 0.5, 0.0, 0.1785], ["N", 0.6667, 0.3333, 0.1785], ["N", 0.8333, 0.6667, 0.1785], ["N", 0.8333, 0.1667, 0.1785], ["Ga", 0.0, 0.5, 0.22], ["Ga", 0.1667, 0.8333, 0.22], ["Ga", 0.0, 0.0, 0.22], ["Ga", 0.1667, 0.3333, 0.22], ["Ga", 0.3333, 0.6667, 0.22], ["Ga", 0.3333, 0.1667, 0.22], ["Ga", 0.5, 0.5, 0.22], ["Ga", 0.6667, 0.8333, 0.22], ["Ga", 0.5, 0.0, 0.22], ["Ga", 0.6667, 0.3333, 0.22], ["Ga", 0.8333, 0.6667, 0.22], ["Ga", 0.8333, 0.1667, 0.22], ["N", 0.1667, 0.6667, 0.2335], ["N", 0.3333, 1.0, 0.2335], ["N", 0.1667, 0.1667, 0.2335], ["N", 0.3333, 0.5, 0.2335], ["N", 0.5, 0.8333, 0.2335], ["N", 0.5, 0.3333, 0.2335], ["N", 0.6667, 0.6667, 0.2335], ["N", 0.8333, 1.0, 0.2335], ["N", 0.6667, 0.1667, 0.2335], ["N", 0.8333, 0.5, 0.2335], ["N", 0.0, 0.8333, 0.2335], ["N", 1.0, 0.3333, 0.2335], ["H", 0.3333, 1.0, 0.2551], ["H", 0.1667, 0.1667, 0.2551], ["H", 0.3333, 0.5, 0.2551], ["H", 0.5, 0.8333, 0.2551], ["H", 0.6667, 0.6667, 0.2551], ["H", 0.6667, 0.1667, 0.2551], ["H", 0.8333, 0.5, 0.2551], ["H", 0.0, 0.8333, 0.2551], ["H", 1.0, 0.3333, 0.2551], ["O", 0.0397, 0.539, 0.6334], ["O", 0.4915, 0.463, 0.6308], ["N", 0.1306, 0.2097, 0.753], ["O", 0.623, 0.2575, 0.715], ["O", 0.5711, 0.1895, 0.8289], ["B", 0.5642, 0.4032, 0.6447], ["O", 0.8009, 0.128, 0.6355], ["O", 0.333, 0.6699, 0.6291], ["O", 0.0183, 0.6052, 0.7626], ["O", 0.3222, 0.8137, 0.9173], ["O", 0.8578, 0.6601, 0.6321], ["B", 0.2548, 0.9602, 0.8364], ["N", 0.3034, 0.1563, 0.6367], ["O", 0.3565, 0.6009, 0.7381], ["B", 0.4373, 0.596, 0.7587], ["O", 0.2166, 0.2617, 0.6885], ["Ti", 0.0077, 0.6795, 0.6496], ["Ti", 0.297, 0.2935, 0.7737], ["Ti", 0.6568, 0.1914, 0.9388], ["O", 0.6065, 0.6238, 0.9128], ["B", 0.997, 0.4274, 0.699], ["O", 0.4422, 0.2444, 0.7823], ["O", 0.1129, 0.5445, 0.8156], ["O", 0.6396, 0.8154, 0.9615], ["O", 0.7441, 0.6074, 0.7628], ["O", 0.3209, 0.0552, 0.8579], ["O", 0.6495, 0.3461, 0.871], ["O", 0.5031, 0.0473, 0.7547], ["Ti", 0.3994, 0.7877, 0.8828], ["Ti", 0.4477, 0.1062, 0.7195], ["O", 0.6334, 0.0253, 0.7889], ["O", 0.967, 0.9989, 0.6316], ["Ti", 0.5007, 0.1265, 0.8708], ["Ti", 0.0666, 0.6606, 0.8459], ["O", 0.509, 0.9733, 0.8662], ["O", 0.2146, 0.3549, 0.962], ["Ti", 0.222, 0.443, 0.8968], ["O", 0.9599, 0.6018, 0.8774], ["O", 0.8576, 0.0454, 0.7982], ["B", 0.4663, 0.5602, 0.9072], ["O", 0.7671, 0.0415, 0.6805], ["O", 0.7297, 0.7705, 0.7326], ["O", 0.1317, 0.9808, 0.687], ["Ti", 0.0325, 0.0646, 0.9261], ["Ti", 0.8353, 0.4089, 0.8812], ["O", 0.8149, 0.6968, 0.96], ["O", 0.2504, 0.7953, 0.7256], ["O", 0.0117, 0.0439, 0.9626], ["O", 0.8644, 0.3539, 0.8491], ["Ti", 0.2372, 0.4847, 0.8257], ["Ti", 0.9683, 0.3333, 0.935], ["Ti", 0.8064, 0.9448, 0.649], ["B", 0.3465, 0.4168, 0.9497], ["B", 0.5246, 0.7261, 0.8046], ["O", 0.4209, 0.6306, 0.8214], ["Ti", 0.9475, 0.4852, 0.7907], ["O", 0.3383, 0.125, 0.9623], ["O", 0.7341, 0.3683, 0.7889], ["O", 0.7284, 0.2332, 0.6727], ["B", 0.8035, 0.7148, 0.745], ["O", 0.3247, 0.9847, 0.8102], ["N", 0.1976, 0.3231, 0.8024], ["B", 0.7184, 0.9719, 0.8012], ["O", 0.6506, 0.3111, 0.9613], ["O", 0.4437, 0.4735, 0.7635], ["O", 0.5143, 0.7107, 0.7755], ["B", 0.349, 0.7858, 0.644], ["O", 0.579, 0.8784, 0.9109], ["N", 0.4018, 0.621, 0.8899], ["O", 0.5043, 0.3628, 0.6711], ["O", 0.1743, 0.0302, 0.9159], ["B", 0.7374, 0.2885, 0.6993], ["Ti", 0.4881, 0.1137, 0.7961], ["Ti", 0.7376, 0.7595, 0.9353], ["N", 0.6137, 0.4789, 0.8173], ["O", 0.5301, 0.0085, 0.9605], ["Ti", 0.1843, 0.503, 0.6544], ["O", 0.1899, 0.3993, 0.8591], ["Ti", 0.2615, 0.9935, 0.6577], ["O", 0.6939, 0.0103, 0.7403], ["O", 0.493, 0.1219, 0.9124], ["O", 0.9582, 0.3305, 0.7772], ["Ti", 0.0162, 0.2119, 0.7836], ["O", 0.8712, 0.9093, 0.9155], ["N", 0.1434, 0.8454, 0.6335], ["O", 0.6519, 0.3695, 0.6323], ["O", 0.9586, 0.0109, 0.7158], ["O", 0.6589, 0.8309, 0.6294], ["N", 0.8138, 0.2978, 0.9139], ["Ti", 0.1787, 0.6702, 0.9436], ["O", 0.1152, 0.5092, 0.9141], ["Ti", 0.0697, 0.6844, 0.7272], ["O", 0.8306, 0.1981, 0.9607], ["Ti", 0.7029, 0.8983, 0.7119], ["O", 0.8664, 0.3815, 0.7103], ["Ti", 0.1514, 0.1386, 0.7165], ["O", 0.9428, 0.7697, 0.7356], ["O", 0.4699, 0.4782, 0.9639], ["Ti", 0.3284, 0.316, 0.6569], ["O", 0.7953, 0.8255, 0.6791], ["O", 0.5232, 0.8088, 0.7028], ["O", 0.2741, 0.744, 0.6691], ["O", 0.4186, 0.9206, 0.6337], ["O", 0.1038, 0.5464, 0.7114], ["B", 0.6136, 0.0248, 0.7597], ["Ti", 0.9499, 0.8559, 0.699], ["O", 0.2449, 0.7067, 0.8602], ["Ti", 0.6138, 0.4463, 0.7813], ["O", 0.3348, 0.6811, 0.9619], ["Ti", 0.2977, 0.0019, 0.9354], ["O", 0.9011, 0.5693, 0.8208], ["O", 0.6423, 0.845, 0.8143], ["O", 0.4015, 0.033, 0.6858], ["O", 0.3133, 0.5418, 0.6811], ["O", 0.0494, 0.2418, 0.915], ["O", 0.1262, 0.8458, 0.8385], ["O", 0.0258, 0.5026, 0.9614], ["N", 0.3572, 0.4269, 0.9189], ["O", 0.9896, 0.6995, 0.6888], ["B", 0.7667, 0.1433, 0.6631], ["O", 0.3149, 0.1452, 0.7305], ["Ti", 0.4992, 0.8438, 0.9428], ["Ti", 0.7114, 0.3984, 0.8302], ["Ti", 0.3295, 0.6822, 0.7062], ["O", 0.2052, 0.3728, 0.6333], ["O", 0.0259, 0.3758, 0.6759], ["N", 0.1758, 0.8247, 0.9579]]}, "structure_after_r2scan": {"lattice_angstrom": [[9.567, 5.524, 0.0], [-9.567, 5.524, 0.0], [0.0, 0.0, 47.228]], "sites_fractional": [["Ga", 0.0028, 0.5038, 0.5944], ["Ga", 0.1633, 0.8361, 0.5946], ["Ga", 0.9971, 0.9997, 0.5935], ["Ga", 0.1692, 0.3338, 0.5932], ["Ga", 0.3336, 0.6699, 0.5912], ["Ga", 0.3301, 0.1628, 0.596], ["Ga", 0.4992, 0.4967, 0.5925], ["Ga", 0.6642, 0.8312, 0.5916], ["Ga", 0.4911, 0.9921, 0.5954], ["Ga", 0.6634, 0.3369, 0.5946], ["Ga", 0.8342, 0.6665, 0.5937], ["Ga", 0.8275, 0.1642, 0.5958], ["N", 0.1655, 0.6696, 0.5797], ["N", 0.331, 0.9998, 0.5806], ["N", 0.1659, 0.1667, 0.5809], ["N", 0.3342, 0.502, 0.5799], ["N", 0.4999, 0.8348, 0.5792], ["N", 0.4945, 0.3278, 0.5797], ["N", 0.6665, 0.6637, 0.5802], ["N", 0.831, 0.0029, 0.5799], ["N", 0.6607, 0.1647, 0.5831], ["N", 0.8345, 0.4983, 0.5805], ["N", 0.9976, 0.8347, 0.5798], ["N", 0.998, 0.332, 0.5827], ["Ga", 0.1659, 0.6676, 0.5389], ["Ga", 0.333, 0.0003, 0.5395], ["Ga", 0.1672, 0.1664, 0.5394], ["Ga", 0.3338, 0.5003, 0.5386], ["Ga", 0.5001, 0.8344, 0.5384], ["Ga", 0.4988, 0.3315, 0.539], ["Ga", 0.6671, 0.6661, 0.5389], ["Ga", 0.8337, 0.0011, 0.539], ["Ga", 0.6654, 0.1661, 0.5403], ["Ga", 0.8336, 0.4998, 0.5393], ["Ga", 1.0, 0.8336, 0.539], ["Ga", 0.9993, 0.333, 0.5398], ["N", 0.0, 0.5, 0.5255], ["N", 0.1667, 0.8333, 0.5255], ["N", 0.0, 0.0, 0.5255], ["N", 0.1667, 0.3333, 0.5255], ["N", 0.3333, 0.6667, 0.5255], ["N", 0.3333, 0.1667, 0.5255], ["N", 0.5, 0.5, 0.5255], ["N", 0.6667, 0.8333, 0.5255], ["N", 0.5, 0.0, 0.5255], ["N", 0.6667, 0.3333, 0.5255], ["N", 0.8333, 0.6667, 0.5255], ["N", 0.8333, 0.1667, 0.5255], ["Ga", 0.0, 0.5, 0.4841], ["Ga", 0.1667, 0.8333, 0.4841], ["Ga", 0.0, 0.0, 0.4841], ["Ga", 0.1667, 0.3333, 0.4841], ["Ga", 0.3333, 0.6667, 0.4841], ["Ga", 0.3333, 0.1667, 0.4841], ["Ga", 0.5, 0.5, 0.4841], ["Ga", 0.6667, 0.8333, 0.4841], ["Ga", 0.5, 0.0, 0.4841], ["Ga", 0.6667, 0.3333, 0.4841], ["Ga", 0.8333, 0.6667, 0.4841], ["Ga", 0.8333, 0.1667, 0.4841], ["N", 0.1667, 0.6667, 0.4705], ["N", 0.3333, 1.0, 0.4705], ["N", 0.1667, 0.1667, 0.4705], ["N", 0.3333, 0.5, 0.4705], ["N", 0.5, 0.8333, 0.4705], ["N", 0.5, 0.3333, 0.4705], ["N", 0.6667, 0.6667, 0.4705], ["N", 0.8333, 1.0, 0.4705], ["N", 0.6667, 0.1667, 0.4705], ["N", 0.8333, 0.5, 0.4705], ["N", 0.0, 0.8333, 0.4705], ["N", 1.0, 0.3333, 0.4705], ["Ga", 0.1667, 0.6667, 0.4291], ["Ga", 0.3333, 1.0, 0.4291], ["Ga", 0.1667, 0.1667, 0.4291], ["Ga", 0.3333, 0.5, 0.4291], ["Ga", 0.5, 0.8333, 0.4291], ["Ga", 0.5, 0.3333, 0.4291], ["Ga", 0.6667, 0.6667, 0.4291], ["Ga", 0.8333, 1.0, 0.4291], ["Ga", 0.6667, 0.1667, 0.4291], ["Ga", 0.8333, 0.5, 0.4291], ["Ga", 0.0, 0.8333, 0.4291], ["Ga", 1.0, 0.3333, 0.4291], ["N", 0.0, 0.5, 0.4156], ["N", 0.1667, 0.8333, 0.4156], ["N", 0.0, 0.0, 0.4156], ["N", 0.1667, 0.3333, 0.4156], ["N", 0.3333, 0.6667, 0.4156], ["N", 0.3333, 0.1667, 0.4156], ["N", 0.5, 0.5, 0.4156], ["N", 0.6667, 0.8333, 0.4156], ["N", 0.5, 0.0, 0.4156], ["N", 0.6667, 0.3333, 0.4156], ["N", 0.8333, 0.6667, 0.4156], ["N", 0.8333, 0.1667, 0.4156], ["Ga", 0.0, 0.5, 0.3741], ["Ga", 0.1667, 0.8333, 0.3741], ["Ga", 0.0, 0.0, 0.3741], ["Ga", 0.1667, 0.3333, 0.3741], ["Ga", 0.3333, 0.6667, 0.3741], ["Ga", 0.3333, 0.1667, 0.3741], ["Ga", 0.5, 0.5, 0.3741], ["Ga", 0.6667, 0.8333, 0.3741], ["Ga", 0.5, 0.0, 0.3741], ["Ga", 0.6667, 0.3333, 0.3741], ["Ga", 0.8333, 0.6667, 0.3741], ["Ga", 0.8333, 0.1667, 0.3741], ["N", 0.1667, 0.6667, 0.3606], ["N", 0.3333, 1.0, 0.3606], ["N", 0.1667, 0.1667, 0.3606], ["N", 0.3333, 0.5, 0.3606], ["N", 0.5, 0.8333, 0.3606], ["N", 0.5, 0.3333, 0.3606], ["N", 0.6667, 0.6667, 0.3606], ["N", 0.8333, 1.0, 0.3606], ["N", 0.6667, 0.1667, 0.3606], ["N", 0.8333, 0.5, 0.3606], ["N", 0.0, 0.8333, 0.3606], ["N", 1.0, 0.3333, 0.3606], ["H", 0.3333, 1.0, 0.339], ["H", 0.1667, 0.1667, 0.339], ["H", 0.3333, 0.5, 0.339], ["H", 0.5, 0.8333, 0.339], ["H", 0.6667, 0.6667, 0.339], ["H", 0.6667, 0.1667, 0.339], ["H", 0.8333, 0.5, 0.339], ["H", 0.0, 0.8333, 0.339], ["H", 1.0, 0.3333, 0.339], ["Ga", 0.0032, 0.4999, 0.0001], ["Ga", 0.1688, 0.8343, 0.998], ["Ga", 0.0043, 0.0035, 0.9999], ["Ga", 0.1727, 0.3363, 0.9999], ["Ga", 0.3339, 0.6665, 0.002], ["Ga", 0.3373, 0.1652, 0.9998], ["Ga", 0.4946, 0.4946, 0.0012], ["Ga", 0.6666, 0.8302, 0.0014], ["Ga", 0.5036, 0.0031, 0.0012], ["Ga", 0.6673, 0.3341, 0.0001], ["Ga", 0.8338, 0.6694, 0.9987], ["Ga", 0.8351, 0.1683, 0.9999], ["N", 0.1673, 0.668, 0.0139], ["N", 0.3351, 0.9976, 0.0139], ["N", 0.1722, 0.1692, 0.0134], ["N", 0.3332, 0.5025, 0.0152], ["N", 0.5019, 0.8349, 0.0139], ["N", 0.5016, 0.3311, 0.0141], ["N", 0.6647, 0.6626, 0.0136], ["N", 0.8339, 1.0, 0.0129], ["N", 0.6696, 0.1686, 0.0141], ["N", 0.8358, 0.5026, 0.0122], ["N", 0.0023, 0.835, 0.0126], ["N", 0.0033, 0.3328, 0.0134], ["Ga", 0.1666, 0.6673, 0.0549], ["Ga", 0.333, 0.9993, 0.0548], ["Ga", 0.1679, 0.1674, 0.0546], ["Ga", 0.333, 0.5001, 0.0556], ["Ga", 0.5001, 0.8337, 0.0553], ["Ga", 0.4999, 0.3325, 0.055], ["Ga", 0.6665, 0.6657, 0.0549], ["Ga", 0.8338, 0.0005, 0.0547], ["Ga", 0.6672, 0.1671, 0.0551], ["Ga", 0.8337, 0.5007, 0.0543], ["Ga", 0.0007, 0.8335, 0.0542], ["Ga", 0.0009, 0.3334, 0.0547], ["N", 0.0, 0.5, 0.0685], ["N", 0.1667, 0.8333, 0.0685], ["N", 0.0, 0.0, 0.0685], ["N", 0.1667, 0.3333, 0.0685], ["N", 0.3333, 0.6667, 0.0685], ["N", 0.3333, 0.1667, 0.0685], ["N", 0.5, 0.5, 0.0685], ["N", 0.6667, 0.8333, 0.0685], ["N", 0.5, 0.0, 0.0685], ["N", 0.6667, 0.3333, 0.0685], ["N", 0.8333, 0.6667, 0.0685], ["N", 0.8333, 0.1667, 0.0685], ["Ga", 0.0, 0.5, 0.11], ["Ga", 0.1667, 0.8333, 0.11], ["Ga", 0.0, 0.0, 0.11], ["Ga", 0.1667, 0.3333, 0.11], ["Ga", 0.3333, 0.6667, 0.11], ["Ga", 0.3333, 0.1667, 0.11], ["Ga", 0.5, 0.5, 0.11], ["Ga", 0.6667, 0.8333, 0.11], ["Ga", 0.5, 0.0, 0.11], ["Ga", 0.6667, 0.3333, 0.11], ["Ga", 0.8333, 0.6667, 0.11], ["Ga", 0.8333, 0.1667, 0.11], ["N", 0.1667, 0.6667, 0.1235], ["N", 0.3333, 1.0, 0.1235], ["N", 0.1667, 0.1667, 0.1235], ["N", 0.3333, 0.5, 0.1235], ["N", 0.5, 0.8333, 0.1235], ["N", 0.5, 0.3333, 0.1235], ["N", 0.6667, 0.6667, 0.1235], ["N", 0.8333, 1.0, 0.1235], ["N", 0.6667, 0.1667, 0.1235], ["N", 0.8333, 0.5, 0.1235], ["N", 0.0, 0.8333, 0.1235], ["N", 1.0, 0.3333, 0.1235], ["Ga", 0.1667, 0.6667, 0.165], ["Ga", 0.3333, 1.0, 0.165], ["Ga", 0.1667, 0.1667, 0.165], ["Ga", 0.3333, 0.5, 0.165], ["Ga", 0.5, 0.8333, 0.165], ["Ga", 0.5, 0.3333, 0.165], ["Ga", 0.6667, 0.6667, 0.165], ["Ga", 0.8333, 1.0, 0.165], ["Ga", 0.6667, 0.1667, 0.165], ["Ga", 0.8333, 0.5, 0.165], ["Ga", 0.0, 0.8333, 0.165], ["Ga", 1.0, 0.3333, 0.165], ["N", 0.0, 0.5, 0.1785], ["N", 0.1667, 0.8333, 0.1785], ["N", 0.0, 0.0, 0.1785], ["N", 0.1667, 0.3333, 0.1785], ["N", 0.3333, 0.6667, 0.1785], ["N", 0.3333, 0.1667, 0.1785], ["N", 0.5, 0.5, 0.1785], ["N", 0.6667, 0.8333, 0.1785], ["N", 0.5, 0.0, 0.1785], ["N", 0.6667, 0.3333, 0.1785], ["N", 0.8333, 0.6667, 0.1785], ["N", 0.8333, 0.1667, 0.1785], ["Ga", 0.0, 0.5, 0.22], ["Ga", 0.1667, 0.8333, 0.22], ["Ga", 0.0, 0.0, 0.22], ["Ga", 0.1667, 0.3333, 0.22], ["Ga", 0.3333, 0.6667, 0.22], ["Ga", 0.3333, 0.1667, 0.22], ["Ga", 0.5, 0.5, 0.22], ["Ga", 0.6667, 0.8333, 0.22], ["Ga", 0.5, 0.0, 0.22], ["Ga", 0.6667, 0.3333, 0.22], ["Ga", 0.8333, 0.6667, 0.22], ["Ga", 0.8333, 0.1667, 0.22], ["N", 0.1667, 0.6667, 0.2335], ["N", 0.3333, 1.0, 0.2335], ["N", 0.1667, 0.1667, 0.2335], ["N", 0.3333, 0.5, 0.2335], ["N", 0.5, 0.8333, 0.2335], ["N", 0.5, 0.3333, 0.2335], ["N", 0.6667, 0.6667, 0.2335], ["N", 0.8333, 1.0, 0.2335], ["N", 0.6667, 0.1667, 0.2335], ["N", 0.8333, 0.5, 0.2335], ["N", 0.0, 0.8333, 0.2335], ["N", 1.0, 0.3333, 0.2335], ["H", 0.3333, 1.0, 0.2551], ["H", 0.1667, 0.1667, 0.2551], ["H", 0.3333, 0.5, 0.2551], ["H", 0.5, 0.8333, 0.2551], ["H", 0.6667, 0.6667, 0.2551], ["H", 0.6667, 0.1667, 0.2551], ["H", 0.8333, 0.5, 0.2551], ["H", 0.0, 0.8333, 0.2551], ["H", 1.0, 0.3333, 0.2551], ["O", 0.0421, 0.5355, 0.6339], ["O", 0.4957, 0.4615, 0.631], ["N", 0.1375, 0.2204, 0.7504], ["O", 0.6463, 0.295, 0.7147], ["O", 0.5917, 0.2012, 0.8301], ["B", 0.5702, 0.4035, 0.6449], ["O", 0.8075, 0.134, 0.6358], ["O", 0.3296, 0.6806, 0.6305], ["O", 0.0291, 0.6053, 0.7618], ["O", 0.3333, 0.8138, 0.9171], ["O", 0.8597, 0.6629, 0.632], ["B", 0.2807, 0.9675, 0.8357], ["N", 0.312, 0.148, 0.6369], ["O", 0.3662, 0.602, 0.7364], ["B", 0.45, 0.6024, 0.757], ["O", 0.2236, 0.2683, 0.6868], ["Ti", 0.0067, 0.6756, 0.6495], ["Ti", 0.3131, 0.2974, 0.7696], ["Ti", 0.6698, 0.1955, 0.939], ["O", 0.6088, 0.6141, 0.9164], ["B", 0.0136, 0.4332, 0.6985], ["O", 0.4613, 0.2584, 0.7825], ["O", 0.1296, 0.5499, 0.8148], ["O", 0.6446, 0.815, 0.9618], ["O", 0.7638, 0.6232, 0.765], ["O", 0.3418, 0.0608, 0.8576], ["O", 0.6749, 0.3578, 0.872], ["O", 0.5296, 0.0758, 0.753], ["Ti", 0.4182, 0.796, 0.8827], ["Ti", 0.4727, 0.1458, 0.7202], ["O", 0.6503, 0.0405, 0.7876], ["O", 0.9719, 0.0005, 0.6318], ["Ti", 0.5205, 0.1336, 0.8712], ["Ti", 0.0837, 0.6621, 0.8463], ["O", 0.5278, 0.9801, 0.8661], ["O", 0.1941, 0.3573, 0.9609], ["Ti", 0.2404, 0.4713, 0.8926], ["O", 0.9786, 0.6144, 0.8779], ["O", 0.8705, 0.05, 0.7964], ["B", 0.473, 0.5612, 0.9086], ["O", 0.7801, 0.0493, 0.6807], ["O", 0.7465, 0.7826, 0.734], ["O", 0.15, 0.9841, 0.6883], ["Ti", 0.0344, 0.0517, 0.925], ["Ti", 0.8601, 0.4197, 0.883], ["O", 0.821, 0.6956, 0.9606], ["O", 0.2605, 0.7964, 0.7269], ["O", 0.013, 0.0327, 0.9618], ["O", 0.8939, 0.3692, 0.8509], ["Ti", 0.2531, 0.4855, 0.8226], ["Ti", 0.9825, 0.3264, 0.9354], ["Ti", 0.812, 0.9479, 0.6493], ["B", 0.3282, 0.4108, 0.9491], ["B", 0.5358, 0.7339, 0.8025], ["O", 0.4337, 0.6363, 0.8194], ["Ti", 0.9625, 0.4894, 0.7909], ["O", 0.3431, 0.1255, 0.9621], ["O", 0.7449, 0.3737, 0.7902], ["O", 0.7405, 0.2406, 0.674], ["B", 0.8192, 0.7253, 0.746], ["O", 0.3526, 0.9992, 0.8096], ["N", 0.2134, 0.3241, 0.7992], ["B", 0.7313, 0.9805, 0.7993], ["O", 0.6591, 0.3141, 0.9613], ["O", 0.4591, 0.4817, 0.7626], ["O", 0.5247, 0.7182, 0.7735], ["B", 0.3637, 0.8036, 0.6449], ["O", 0.59, 0.8844, 0.9114], ["N", 0.4249, 0.6319, 0.8895], ["O", 0.509, 0.3623, 0.6712], ["O", 0.1832, 0.0257, 0.9152], ["B", 0.7557, 0.3062, 0.6995], ["Ti", 0.5156, 0.1332, 0.7961], ["Ti", 0.7442, 0.7588, 0.9362], ["N", 0.6307, 0.4889, 0.8189], ["O", 0.5347, 0.0084, 0.9609], ["Ti", 0.1873, 0.4952, 0.6532], ["O", 0.2118, 0.4038, 0.8561], ["Ti", 0.2784, 0.9889, 0.6591], ["O", 0.7154, 0.0287, 0.7395], ["O", 0.5046, 0.1238, 0.9125], ["O", 0.965, 0.3317, 0.7778], ["Ti", 0.0288, 0.2157, 0.782], ["O", 0.8747, 0.8965, 0.914], ["N", 0.1507, 0.8406, 0.6347], ["O", 0.6585, 0.3707, 0.6324], ["O", 0.9703, 0.0159, 0.7149], ["O", 0.6627, 0.8332, 0.6301], ["N", 0.8262, 0.2987, 0.9149], ["Ti", 0.1843, 0.6713, 0.9432], ["O", 0.1143, 0.5028, 0.9128], ["Ti", 0.0799, 0.6869, 0.727], ["O", 0.8359, 0.1966, 0.9611], ["Ti", 0.72, 0.908, 0.7125], ["O", 0.8859, 0.3929, 0.7106], ["Ti", 0.1616, 0.147, 0.7154], ["O", 0.9558, 0.7752, 0.7352], ["O", 0.4449, 0.4503, 0.9647], ["Ti", 0.3341, 0.3098, 0.6557], ["O", 0.8067, 0.8316, 0.6794], ["O", 0.5399, 0.815, 0.7042], ["O", 0.3138, 0.7903, 0.6718], ["O", 0.4335, 0.9371, 0.6333], ["O", 0.1209, 0.5563, 0.709], ["B", 0.6348, 0.0458, 0.7583], ["Ti", 0.9634, 0.8609, 0.6987], ["O", 0.2561, 0.6962, 0.8625], ["Ti", 0.6308, 0.4599, 0.7827], ["O", 0.3407, 0.6805, 0.9619], ["Ti", 0.3094, 0.0048, 0.9351], ["O", 0.9177, 0.5739, 0.821], ["O", 0.651, 0.8541, 0.8123], ["O", 0.4216, 0.058, 0.6885], ["O", 0.3204, 0.558, 0.6787], ["O", 0.0396, 0.2195, 0.9152], ["O", 0.1557, 0.848, 0.8376], ["O", 0.0359, 0.5074, 0.9614], ["N", 0.3494, 0.4351, 0.9188], ["O", 0.9985, 0.7024, 0.6883], ["B", 0.7782, 0.1508, 0.6637], ["O", 0.3317, 0.1758, 0.7325], ["Ti", 0.505, 0.8454, 0.9429], ["Ti", 0.7305, 0.4097, 0.8318], ["Ti", 0.3445, 0.6969, 0.7059], ["O", 0.2118, 0.3679, 0.6325], ["O", 0.0358, 0.3719, 0.6762], ["N", 0.1873, 0.8264, 0.958]]}, "definitions": "The barrier for holes is the channel's valence edge less the insulator's, and that for electrons is the insulator's conduction edge less the channel's. By our own rule, the glass's valence edge passes over one filled level for every 20 anions, which in oxides usually puts it 0.2 to 0.7 eV under the highest, and with nitrogen can put it further. Its conduction edge passes over up to as many empty levels that are spread over fewer than ten atoms.", "run_times": ["r²SCAN and HSE06 on the channel's crystal (4 atoms): 11 s on 16 vCPUs (Intel Xeon).", "melt, quench and vibrations of the glass with PET-MAD, 6 runs (111 atoms): 938 to 2,331 s each on 4 vCPUs (AMD EPYC, Intel Xeon).", "r²SCAN relaxation of the glass in the DFT code, 6 runs (111 atoms): 244 to 857 s each on 16 vCPUs (AMD EPYC, Intel Xeon).", "levels of the glass in the DFT code, once with HSE06 and twice with dielectric-dependent PBE0, 6 runs (111 atoms): 307 to 549 s each on 16 vCPUs (AMD EPYC, Intel Xeon).", "melt and quench of the insulator on the channel with PET-MAD, 10 runs (295 atoms): 966 to 1,908 s each on 16 vCPUs (AMD EPYC, Intel Xeon).", "r²SCAN relaxation of the stack in the DFT code, 10 runs (385 atoms): 382 to 1,421 s each on 16 vCPUs (AMD EPYC, Intel Xeon)."]}